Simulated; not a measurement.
{"material": "amorphous SiO₂/largely crystalline HfO₂ with an oxide layer of 50% B and 50% Dy", "family": "dipole layers between amorphous silica and largely crystalline hafnia", "design": {"dopant": "B", "codopant": "Dy", "share": 50}, "added_cations_1e14_per_cm2": {"B": 3.63, "Dy": 3.63}, "method": "Learned potentials made this structure. NEP89 quenched the two films, and PET-MAD relaxed them, and then, with every mass set to 25 u, melted the middle of the stack at 5000 K, held it at 3200 K for 4.5 ps, cooled it to 1400 K in 9 ps and then to 100 K, and relaxed it. r²SCAN in our DFT code at 500 eV (PAW, Γ point, dipole correction) then relaxed it for up to 12 steps, towards 0.12 eV/Å. Atoms tagged 0 stayed where the potentials put them, and those tagged 2 moved as one body. The undoped stacks' and crystalline oxides' values were calculated beforehand in our DFT code, with the same PAW files. A threshold shift is the vacuum step of a blank, which is the same stack with a layer of HfO₂, less this stack's. The learned potential is poor for open 4f shells, so it melted Y in place of Dy, and only the DFT relaxation tells the two apart. There Dy is trivalent, with its 4f electrons held in the core, so their levels are left out of the gap.", "check_against_measurements": "This method missed its check: for six elements, differences between mean shifts were 0.32 V off, where 0.25 was allowed and predicting no change gives 0.44. That supports a large change's direction, and not its size. The other quantities are unchecked. No measured shift was compared for B. Measured with Dy alone, in other stacks: about −0.25 V from a 1 nm cap, of which an unknown share reached the interface (Van Elshocht et al., Journal of Vacuum Science and Technology B 27, 209, 2009).", "limits": "There is no silicon channel, gate metal or fixed charge, and the layer was put at the interface by hand. The potentials have no explicit long-range electrostatics. PET-MAD's energies favour large dipoles more than r²SCAN's do, so it probably exaggerates differences between layers. The slab's free faces can set its gap. The melt's height is fixed by an assumed volume for each oxide, which the added thickness mostly repeats.", "note": "This is one small glass. Its step scatters from glass to glass by 0.6 to 1.2 V, depending on the layer, so only the mean of many is a prediction. A state's shares are as our DFT code divides it among the atoms, and another division would give other shares.", "caution": "Some of these results are doubtful; see the notes after them.", "zero_of_the_shifts": "The blank only adds HfO₂ to HfO₂, which should shift nothing, yet its vacuum step lies 0.26 ± 0.05 V from that of the stack with no layer, for an unknown cause. So the zero of these shifts is unsure by about that much, and those from the blank were mostly more negative than the measured ones.", "threshold_shift_of_all_cells_V": {"mean": -0.361, "standard_error": 0.077, "cells": 128, "mean_from_the_stack_with_no_layer": -0.097}, "r2SCAN": {"vacuum_step_hafnia_less_silica_eV": -1.055, "slab_gap_eV": 4.231, "highest_filled_state_shares": {"O": 0.96, "Si": 0.01, "Hf": 0.03, "Dy": 0.01, "B": 0.0}, "lowest_empty_state_shares": {"O": 0.45, "Si": 0.0, "Hf": 0.53, "Dy": 0.02, "B": 0.0}, "threshold_shift_V": -0.948, "largest_force_left_eV_per_angstrom": 0.109, "dopants": {"B": {"effective_coordination_number": 2.96, "oxygen_bond_angstrom": 1.374, "share_of_its_oxygens_on_Si": 0.42, "share_of_its_oxygens_on_Hf": 0.58}, "Dy": {"effective_coordination_number": 5.72, "oxygen_bond_angstrom": 2.301, "share_of_its_oxygens_on_Si": 0.22, "share_of_its_oxygens_on_Hf": 0.83}}, "Si_O_Si_bridges": 43, "oxygens_on_one_Si": 10, "O_O_bonds": 0}, "structure_from_the_learned_potentials": {"cell_angstrom": [10.5, 10.5, 30.0], "elements": "O O Si O Si Si Si O O O O Si O O O O O O O Si O Si O Si O Si Si O O Si O Si O O O O O Si O O Si O Si Si O O Si O O O O Si Si O O O Si O Si O O O O O O O O Si O Si Si O Hf O O Hf O Hf O O Hf O Hf O O O O O Hf Hf O O Hf O O O O Hf O O Hf O O O O O O O Hf Hf O O O O Hf O Hf O Hf Hf O O Hf Hf Hf O O Hf O O Hf O Hf O O O O Hf O Hf O O O O O O O O Dy O O Dy O B B B O O O O Dy O Dy B", "tags": "01110001101101101001010101101101101111000100010111111011000110001001110122111111122221211221121121211211112212212122222112221121222221112211212111111111111111111111", "positions_angstrom": [[1.367, 3.552, 9.425], [1.257, 4.897, 11.714], [7.124, 4.547, 9.782], [4.526, 4.267, 12.511], [2.68, 0.043, 7.63], [1.785, 3.06, 7.929], [7.221, 2.867, 6.314], [4.508, 9.38, 13.239], [8.84, 8.93, 11.3], [1.906, 1.447, 7.862], [6.5, 10.271, 11.88], [4.231, 7.919, 12.611], [5.672, 4.278, 9.017], [2.542, 6.939, 16.134], [5.503, 6.912, 12.46], [3.459, 10.0, 8.976], [10.476, 2.664, 11.407], [0.466, 3.497, 7.004], [2.461, 7.602, 8.956], [1.818, 2.159, 14.886], [6.526, 1.433, 5.913], [3.81, 6.499, 15.176], [8.234, 2.994, 7.666], [7.778, 10.093, 10.896], [9.153, 5.465, 6.936], [5.73, 5.319, 12.469], [8.873, 2.488, 11.313], [6.089, 9.77, 7.147], [8.624, 0.949, 11.002], [5.451, 0.193, 13.056], [8.081, 5.749, 9.255], [10.474, 8.853, 11.257], [9.882, 10.098, 14.822], [5.876, 3.805, 6.527], [3.829, 2.44, 18.588], [0.359, 7.311, 11.631], [6.641, 5.06, 11.211], [1.334, 3.44, 11.006], [10.291, 7.312, 8.249], [7.688, 7.738, 7.724], [4.943, 3.433, 7.838], [1.553, 8.658, 14.782], [8.811, 6.591, 8.057], [9.366, 3.856, 6.784], [3.839, 0.305, 6.482], [3.681, 8.222, 11.113], [5.399, 0.698, 6.879], [2.743, 2.708, 11.31], [9.171, 5.385, 12.281], [6.798, 4.995, 13.716], [5.221, 7.156, 15.698], [0.214, 5.916, 12.396], [8.317, 4.48, 13.308], [5.242, 8.067, 8.937], [8.091, 3.308, 10.173], [0.346, 2.743, 15.196], [3.756, 8.474, 9.508], [8.5, 3.417, 5.394], [6.584, 8.789, 8.314], [4.669, 1.573, 12.684], [0.448, 5.925, 14.03], [1.533, 9.385, 7.334], [3.312, 3.668, 7.627], [7.314, 9.8, 9.363], [3.378, 7.031, 13.682], [0.505, 9.265, 9.726], [5.182, 1.82, 8.069], [0.77, 9.918, 14.076], [8.271, 2.967, 12.773], [3.686, 2.868, 12.616], [1.046, 8.33, 8.512], [0.637, 9.724, 12.446], [8.393, 9.716, 23.071], [4.895, 0.652, 24.598], [6.663, 9.418, 18.818], [9.896, 8.217, 20.43], [4.15, 4.93, 15.351], [4.011, 3.562, 16.942], [8.313, 7.05, 20.747], [2.268, 6.908, 19.583], [10.457, 3.313, 20.423], [10.141, 5.584, 22.79], [1.389, 4.465, 23.075], [3.143, 0.328, 22.787], [3.142, 5.576, 22.78], [5.372, 5.009, 17.849], [10.143, 0.333, 22.779], [4.409, 7.898, 18.644], [0.714, 0.454, 19.27], [6.643, 7.052, 24.172], [1.391, 0.65, 24.6], [8.977, 4.722, 14.805], [3.411, 2.797, 20.529], [1.389, 3.092, 24.549], [9.489, 1.564, 20.026], [8.259, 4.316, 17.621], [4.888, 3.094, 24.553], [9.881, 3.068, 16.936], [3.141, 3.05, 22.593], [6.186, 6.453, 19.864], [8.049, 5.681, 19.172], [8.39, 5.904, 24.606], [0.575, 7.816, 16.866], [1.547, 4.332, 21.036], [2.837, 4.909, 18.017], [0.166, 1.228, 17.523], [10.142, 8.307, 22.592], [6.642, 8.305, 22.588], [6.677, 8.33, 20.509], [10.143, 7.054, 24.177], [4.892, 5.902, 24.594], [0.277, 3.973, 18.542], [10.143, 3.057, 22.592], [6.68, 1.836, 18.483], [3.143, 7.049, 24.168], [3.142, 8.301, 22.584], [10.144, 1.8, 24.173], [6.644, 0.333, 22.781], [6.643, 1.798, 24.177], [4.268, 5.847, 19.242], [5.006, 1.58, 20.708], [8.394, 0.65, 24.599], [1.392, 9.715, 23.07], [3.143, 1.799, 24.177], [1.101, 6.028, 17.963], [4.486, 4.511, 20.769], [8.392, 8.346, 24.545], [3.018, 8.653, 20.222], [4.892, 8.344, 24.542], [8.394, 3.092, 24.547], [4.892, 4.461, 23.074], [6.643, 5.58, 22.783], [8.393, 4.467, 23.077], [0.207, 5.126, 16.289], [1.555, 1.883, 20.4], [8.197, 1.819, 16.648], [1.395, 8.344, 24.543], [4.894, 9.715, 23.071], [4.854, 9.297, 20.916], [5.968, 8.221, 17.296], [1.394, 5.903, 24.601], [8.346, 9.544, 20.994], [6.637, 3.054, 22.596], [8.433, 4.112, 20.646], [2.765, 2.248, 16.176], [5.125, 10.141, 16.582], [7.21, 9.383, 15.994], [2.617, 3.066, 13.791], [4.83, 0.467, 18.719], [1.767, 0.676, 14.25], [9.966, 9.401, 18.829], [6.733, 5.154, 16.157], [10.0, 6.508, 19.122], [1.504, 7.879, 15.887], [10.28, 5.274, 15.026], [6.145, 10.203, 15.659], [2.701, 10.185, 18.992], [6.138, 0.425, 14.499], [6.029, 2.918, 16.442], [1.186, 9.369, 20.901], [7.288, 1.998, 20.575], [7.445, 6.863, 17.488], [9.179, 10.116, 16.777], [6.98, 2.235, 17.195]]}, "structure_after_r2SCAN": {"cell_angstrom": [10.5, 10.5, 30.0], "elements": "O O Si O Si Si Si O O O O Si O O O O O O O Si O Si O Si O Si Si O O Si O Si O O O O O Si O O Si O Si Si O O Si O O O O Si Si O O O Si O Si O O O O O O O O Si O Si Si O Hf O O Hf O Hf O O Hf O Hf O O O O O Hf Hf O O Hf O O O O Hf O O Hf O O O O O O O Hf Hf O O O O Hf O Hf O Hf Hf O O Hf Hf Hf O O Hf O O Hf O Hf O O O O Hf O Hf O O O O O O O O Dy O O Dy O B B B O O O O Dy O Dy B", "tags": "01110001101101101001010101101101101111000100010111111011000110001001110122111111122221211221121121211211112212212122222112221121222221112211212111111111111111111111", "positions_angstrom": [[1.367, 3.552, 9.425], [1.251, 4.949, 11.673], [7.103, 4.58, 9.798], [4.531, 4.363, 12.464], [2.68, 0.043, 7.63], [1.785, 3.06, 7.929], [7.221, 2.867, 6.314], [4.508, 9.499, 13.209], [8.843, 8.979, 11.311], [1.906, 1.447, 7.862], [6.5, 10.329, 11.858], [4.241, 8.026, 12.611], [5.672, 4.278, 9.017], [2.553, 7.135, 16.132], [5.513, 7.011, 12.501], [3.459, 10.0, 8.976], [10.462, 2.711, 11.412], [0.466, 3.497, 7.004], [2.461, 7.602, 8.956], [1.804, 2.349, 14.878], [6.526, 1.433, 5.913], [3.812, 6.705, 15.164], [8.234, 2.994, 7.666], [7.781, 10.133, 10.888], [9.153, 5.465, 6.936], [5.733, 5.415, 12.466], [8.86, 2.527, 11.335], [6.089, 9.77, 7.147], [8.624, 0.992, 10.987], [5.453, 0.306, 13.012], [8.081, 5.749, 9.255], [10.476, 8.91, 11.267], [9.862, 10.278, 14.812], [5.876, 3.805, 6.527], [3.861, 2.693, 18.565], [0.365, 7.365, 11.601], [6.615, 5.183, 11.184], [1.324, 3.475, 11.006], [10.291, 7.312, 8.249], [7.688, 7.738, 7.724], [4.943, 3.433, 7.838], [1.556, 8.84, 14.776], [8.811, 6.591, 8.057], [9.366, 3.856, 6.784], [3.839, 0.305, 6.482], [3.687, 8.269, 11.108], [5.399, 0.698, 6.879], [2.729, 2.75, 11.314], [9.176, 5.428, 12.255], [6.811, 5.079, 13.695], [5.209, 7.402, 15.659], [0.218, 5.972, 12.358], [8.328, 4.549, 13.311], [5.242, 8.067, 8.937], [8.049, 3.339, 10.207], [0.345, 2.99, 15.138], [3.756, 8.474, 9.508], [8.5, 3.417, 5.394], [6.584, 8.789, 8.314], [4.688, 1.676, 12.604], [0.469, 6.034, 13.977], [1.533, 9.385, 7.334], [3.312, 3.668, 7.627], [7.314, 9.8, 9.363], [3.344, 7.184, 13.666], [0.505, 9.265, 9.726], [5.182, 1.82, 8.069], [0.75, 10.08, 14.072], [8.276, 3.026, 12.796], [3.699, 2.964, 12.59], [1.046, 8.33, 8.512], [0.626, 9.803, 12.445], [8.353, 10.13, 23.014], [4.855, 1.066, 24.541], [6.691, 9.691, 18.748], [9.86, 8.58, 20.385], [4.178, 5.144, 15.315], [3.98, 3.809, 16.933], [8.274, 7.411, 20.698], [2.258, 7.233, 19.522], [10.433, 3.656, 20.391], [10.1, 5.998, 22.732], [1.348, 4.879, 23.018], [3.103, 0.742, 22.729], [3.101, 5.99, 22.723], [5.324, 5.32, 17.796], [10.103, 0.748, 22.721], [4.382, 8.247, 18.602], [0.706, 0.801, 19.222], [6.602, 7.466, 24.114], [1.35, 1.064, 24.542], [8.995, 4.851, 14.794], [3.42, 3.132, 20.478], [1.348, 3.506, 24.492], [9.477, 1.9, 19.989], [8.22, 4.59, 17.599], [4.847, 3.508, 24.496], [9.849, 3.362, 16.883], [3.1, 3.464, 22.536], [6.166, 6.807, 19.772], [8.051, 6.018, 19.124], [8.35, 6.318, 24.548], [0.581, 8.027, 16.862], [1.478, 4.742, 20.976], [2.815, 5.139, 18.048], [0.138, 1.539, 17.47], [10.101, 8.721, 22.535], [6.601, 8.719, 22.531], [6.655, 8.674, 20.466], [10.102, 7.468, 24.12], [4.852, 6.317, 24.537], [0.233, 4.274, 18.491], [10.103, 3.472, 22.534], [6.673, 2.103, 18.469], [3.103, 7.463, 24.11], [3.102, 8.716, 22.527], [10.103, 2.214, 24.116], [6.603, 0.747, 22.724], [6.603, 2.212, 24.119], [4.242, 6.181, 19.189], [4.993, 1.924, 20.708], [8.353, 1.065, 24.542], [1.352, 10.13, 23.013], [3.102, 2.213, 24.12], [1.082, 6.272, 17.973], [4.465, 4.87, 20.722], [8.351, 8.76, 24.487], [2.977, 8.989, 20.172], [4.851, 8.758, 24.485], [8.354, 3.506, 24.489], [4.851, 4.875, 23.017], [6.603, 5.994, 22.726], [8.352, 4.882, 23.019], [0.208, 5.364, 16.261], [1.544, 2.259, 20.335], [8.165, 2.095, 16.614], [1.354, 8.758, 24.486], [4.853, 10.129, 23.013], [4.819, 9.677, 20.822], [5.96, 8.472, 17.268], [1.354, 6.317, 24.543], [8.307, 9.918, 20.936], [6.597, 3.468, 22.538], [8.395, 4.457, 20.595], [2.721, 2.484, 16.188], [5.116, 10.413, 16.573], [7.19, 9.632, 15.974], [2.666, 3.197, 13.783], [4.838, 0.714, 18.74], [1.721, 0.864, 14.242], [9.955, 9.734, 18.771], [6.708, 5.4, 16.13], [9.99, 6.819, 19.127], [1.509, 8.073, 15.888], [10.298, 5.425, 14.989], [6.119, 10.439, 15.636], [2.674, 10.516, 18.95], [6.11, 0.604, 14.447], [6.003, 3.188, 16.44], [1.148, 9.742, 20.845], [7.278, 2.356, 20.546], [7.451, 7.12, 17.41], [9.128, 10.426, 16.761], [6.957, 2.508, 17.184]]}, "notes_on_the_results": {"known_limit": "Where our DFT code holds a lanthanide's 4f shell in the core, it uses pslibrary's PAW files with an added f projector. That projector was set by agreement with VASP, so a repeat in VASP isn't wholly independent. "}, "run_times": ["melt and quench of 2 cells with the learned potential PET-MAD, 64 runs (164 atoms): 2,063 to 5,415 s each on 4 vCPUs (AMD EPYC, Intel Xeon).", "r²SCAN relaxation in our DFT code, 128 runs (164 atoms): 121 to 945 s each on 16 vCPUs (AMD EPYC, Intel Xeon).", "HSE06 single point in our DFT code, 4 runs (164 atoms): 488 to 1,310 s each on 16 vCPUs (AMD EPYC, Intel Xeon)."]}